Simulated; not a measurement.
{"formula": "PrCrTeO6", "space_group": "P-31c", "property": "band gap and magnetic moments under pressure", "method": {"name": "r²SCAN+U (U = 1 eV on Cr), from cells of slightly less and more volume with the shape and atoms relaxed, at 0 K", "program": "our DFT code", "known_error": "In our tests of r²SCAN on nine mostly stiff crystals without moments, the gap's dE/d ln V was on average 1.0 eV from the measured one and its dE/dP 7 meV per GPa, though a soft crystal's error per GPa can be many times that, and those tests say nothing of a magnet's slopes; none of those tests used our PAW files with 4f in the core."}, "notes": ["With 4f held in the core, the band edges are those of the other electrons, and the real crystal may have a 4f level between them.", "The slopes leave out spin–orbit coupling, which can change them.", "The remaining notes are on the crystal's structure and ground state.", "Pr is calculated as trivalent, with its 4f electrons held in the core, so their moment and levels are left out. Its PAW file is pslibrary's, regenerated with an added f projector that was set by agreement with VASP.", "Pr's filled 4f level can really lie above the anions' bands, and narrow the gap greatly.", "In our tests on oxides, the gap in r²SCAN with a U missed measured ones by 0.5 eV on average, and was about as often too wide as too narrow.", "The ground state's values with spin–orbit coupling are our DFT code's without it, plus the changes that VASP finds in r²SCAN+U, since our DFT code can't add it with our PAW files that hold 4f electrons in the core.", "r²SCAN+U can choose the wrong magnetic order, or give one to a crystal that really has none."], "values": {"gap_slope_with_pressure_meV_per_GPa": 18.5, "gap_slope_with_log_volume_eV": -2.75, "least_direct_gap_slope_with_log_volume_eV": -2.82, "log_moment_slope_with_log_volume": 0.13, "hydrostatic_bulk_modulus_GPa": 148}, "structure": {"cell": {"a": 5.167, "c": 10.298}, "sites": [["Pr", "2b", 0, 0, 0], ["Cr", "2c", "1/3", "2/3", 0.25], ["Te", "2d", "2/3", "1/3", 0.25], ["O", "12i", 0.0089, 0.3747, 0.6452]], "relaxed_in": "r²SCAN+U (U = 1 eV on Cr)", "starting_structure": "a calculated one from the Materials Project"}, "ground_state": {"method": "r²SCAN+U", "program": "our DFT code", "energy_above_hull_meV_per_atom": 0, "band_gap_eV": 3.16, "band_gap_with_spin_orbit_eV": 3.16, "magnetic_order_without_4f_moments": "antiferromagnetic"}, "notes_on_the_results": {"notes": ["With 2% less and more volume (steps of 0.02 in ln V), and the shape and atoms relaxed, in the same magnetic order, the pressure changes by +3.09 and −2.84 GPa, which is a bulk modulus of 148 GPa. Each 1% of volume changes a by 0.24% and c by 0.51%.", "The r²SCAN+U gap changes by +54 meV when squeezed and by −56 meV when stretched, so dE/d ln V is −2.75 eV and dE/dP is 18.5 meV per GPa.", "The least direct gap changes by +55 meV when squeezed and by −57 meV when stretched, so its dE/d ln V is −2.82 eV and its dE/dP is 19.0 meV per GPa.", "The integral of the spin density's size, which is 0.35 μB per atom, changes by −0.25% when squeezed and by +0.26% when stretched, so d ln m/d ln V is 0.13."]}, "run_times": {"this_property": ["Our DFT code, r²SCAN+U relaxation in a fixed cell, 7 runs (36 atoms, 90 k-points, spin-polarised): from 54 s (2 steps) to 2.2 min (5 steps) on 16 vCPUs (AMD EPYC), summing to 11 min.", "Our DFT code, r²SCAN+U single point with band energies, 3 runs (36 atoms, 90 k-points, bands at 63 k-points, spin-polarised): 71 to 78 s each on 16 vCPUs (AMD EPYC), summing to 3.7 min.", "Together these used 3.8 vCPU-hours."]}}